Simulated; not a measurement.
{"formula": "BaSr2Ge3O9", "space_group": "P-1", "property": "relaxed structure and formation energy", "method": {"name": "r²SCAN", "program": "dft", "known_error": "On oxides and halides in our tests, it missed measured formation enthalpies by 0.07 eV per atom and volumes by 1% on average. Its competing phases and elements may have used any of our builds. Put on one zero, their energies agreed within 0.13 meV per atom in nine of ten, but about one magnetic run in fifty ended in another state."}, "notes": ["A learned potential took the relaxation's first steps, and DFT finished it. No distortion of lower symmetry was looked for, except any that an order of spins or orbitals brings, so the crystal may be unstable against one.", "The hull is built from a list of measured and predicted phases of these elements, in the same method. Most of those were relaxed by a learned potential and then loosely by DFT, which in a few left the potential's cell as it was.", "A label such as Sr1 counts that element's sites, in the structure's order.", "The formation energy is relative to bcc Ba, fcc Sr (ferromagnetic in r²SCAN, unlike the real metal; the moments lower that metal by about 8 meV per Sr atom), diamond Ge and O₂ molecules.", "Our list of phases has no other structure of this formula, so none was compared.", "The gap in r²SCAN is typically 20 to 30% too narrow, by our tests."], "structure": {"cell": {"a": 7.096, "b": 7.099, "c": 10.084, "alpha": 70.09, "beta": 82.9, "gamma": 76.97}, "sites": [["Ba", "2i", 0.0629, 0.1913, 0.1487], ["Sr", "2i", 0.2653, 0.7451, 0.4965], ["Sr", "2i", 0.433, 0.5642, 0.1699], ["Ge", "2i", 0.0951, 0.3472, 0.7849], ["Ge", "2i", 0.2284, 0.2225, 0.5169], ["Ge", "2i", 0.4412, 0.9821, 0.8024], ["O", "2i", 0.0323, 0.3049, 0.6322], ["O", "2i", 0.1002, 0.599, 0.1056], ["O", "2i", 0.1167, 0.1473, 0.4077], ["O", "2i", 0.2257, 0.0975, 0.884], ["O", "2i", 0.234, 0.5308, 0.7472], ["O", "2i", 0.3515, 0.9864, 0.6408], ["O", "2i", 0.3753, 0.3979, 0.4452], ["O", "2i", 0.3795, 0.8746, 0.239], ["O", "2i", 0.4765, 0.2624, 0.0906]], "relaxed_in": "r²SCAN", "before_relaxation": {"source": "a calculated one from the Open Quantum Materials Database", "space_group": "P-1", "cell": {"a": 7.062, "b": 7.067, "c": 10.056, "alpha": 70.18, "beta": 82.95, "gamma": 77.12}, "sites": [["Ba", "2i", 0.0579, 0.1874, 0.1479], ["Sr", "2i", 0.2654, 0.7457, 0.4965], ["Sr", "2i", 0.4329, 0.5653, 0.1686], ["Ge", "2i", 0.0945, 0.3493, 0.7864], ["Ge", "2i", 0.2282, 0.223, 0.5172], ["Ge", "2i", 0.4439, 0.9803, 0.8042], ["O", "2i", 0.0282, 0.3053, 0.6328], ["O", "2i", 0.1024, 0.5966, 0.1031], ["O", "2i", 0.1132, 0.1459, 0.4085], ["O", "2i", 0.2227, 0.0934, 0.8869], ["O", "2i", 0.2357, 0.534, 0.7473], ["O", "2i", 0.3526, 0.9828, 0.6406], ["O", "2i", 0.3763, 0.4004, 0.4434], ["O", "2i", 0.3757, 0.8738, 0.2391], ["O", "2i", 0.4721, 0.2655, 0.088]]}}, "values": {"formation_energy_eV_per_atom": -2.526, "energy_above_hull_meV_per_atom": 0, "cohesive_energy_eV_per_atom": 5.38, "band_gap_eV": 4.0, "gap_is_direct": true, "least_direct_gap_eV": 4.0, "density_g_per_cm3": 4.82, "volume_Å3_per_atom": 15.49, "magnetic_order": "none", "dimensions_of_bonding": 3, "is_polar": false, "nearest_neighbours_Å": {"Ge–O": 1.71, "Sr–O": 2.46, "Ba–O": 2.59}, "neighbours": {"Ba": "8 O at 2.59 to 3.32 Å [2 more O at 3.61 to 3.63 Å]", "Sr1": "8 O at 2.48 to 2.80 Å", "Sr2": "6 O at 2.46 to 2.64 Å [SrO₆ octahedron, angles 78 to 101°]", "Ge1, Ge2 and Ge3": "4 O at 1.71 to 1.82 Å [GeO₄ tetrahedron, angles 101 to 120°]", "O1 and O6": "2 Ge at 1.79 to 1.82 Å (118 to 122° apart) and 1 Sr at 2.76 to 2.80 Å", "O2": "1 Ge at 1.72 Å, 1 Sr at 2.46 Å and 2 Ba at 2.74 and 2.85 Å", "O3 and O8": "1 Ge at 1.71 to 1.73 Å, 1 Ba at 2.59 to 2.79 Å and 2 Sr at 2.47 to 2.79 Å", "O4": "2 Ge at 1.81 Å (119° apart) and 2 Ba at 3.00 and 3.32 Å", "O5 and O9": "1 Ge at 1.72 Å, 2 Sr at 2.47 to 2.56 Å and 1 Ba at 2.90 to 3.04 Å", "O7": "1 Ge at 1.72 Å and 3 Sr (1 at 2.58, 1 at 2.62 and 1 at 2.64 Å)"}, "shortest_distances_of_other_pairs_Å": {"Ge–Ge": 3.1, "Sr–Ge": 3.41, "Ba–Ge": 3.45, "Sr–Sr": 3.79}, "lowest_mixture_of_other_formulas": [{"formula": "SrGeO3", "space_group": "P-1", "share_of_atoms": 0.667, "formation_energy_eV_per_atom": -2.521, "structure_is_from": "the Materials Project"}, {"formula": "BaGeO3", "space_group": "C2/c", "share_of_atoms": 0.333, "formation_energy_eV_per_atom": -2.502, "structure_is_from": "OQMD"}], "energy_above_that_mixture_meV_per_atom": -11}, "notes_on_the_results": {"notes": ["Through its 8 O, Ba shares edges with 2 Ba, 3 Sr and 3 Ge, and corners with 4 Sr and 4 Ge. Through its 8 O, Sr1 shares edges with 2 Ba, 4 Sr and 2 Ge, and corners with 6 Ge. Through its 6 O, Sr2 shares edges with 1 Ba and 3 Sr, and corners with 4 Ba and 6 Ge. Through its 4 O, Ge1 shares edges with 2 Ba, and corners with 1 Ba, 4 Sr and 2 Ge (Ge–O–Ge 118 to 119°). Through its 4 O, Ge2 shares edges with 2 Sr, and corners with 1 Ba, 3 Sr and 2 Ge (Ge–O–Ge 118 to 122°). Through its 4 O, Ge3 shares an edge with 1 Ba, and corners with 2 Ba, 5 Sr and 2 Ge (Ge–O–Ge 119 to 122°).", "The relaxed crystal is itself among the listed phases, one from OQMD.", "No moments survive from a start with parallel spins.", "The band gap is direct, at Γ."]}, "run_times": {"relaxation_and_ground_state": ["The learned potential PET-MAD, first guess at the structure, which DFT may not use (30 atoms): 16 s on 4 vCPUs (Intel Xeon).", "r²SCAN single point, 2 runs (30 atoms): 19 s (24 k-points, spin-polarised) and 19 s (90 k-points) on 16 vCPUs (AMD EPYC).", "r²SCAN relaxation (30 atoms, 24 k-points, 5 steps): 12 s on 16 vCPUs (AMD EPYC).", "r²SCAN single point with band energies, 2 runs (30 atoms, 24 k-points): 19 s (bands at 30 k-points) and 22 s (bands at 90 k-points) on 16 vCPUs (AMD EPYC).", "Together these used 25 vCPU-minutes."]}}